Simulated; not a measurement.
{"formula": "Zr4Zn2C", "space_group": "Fd-3m", "property": "magnetic moments under pressure", "method": {"name": "r²SCAN, from cells of slightly less and more volume with the shape and atoms relaxed, at 0 K", "program": "dft", "known_error": "In our tests of r²SCAN on three strongly magnetic metals, the net moment's fall with pressure was within 12% of the measured one in two of them, but three times too small in YFe₂, and in 29 crystals whose d ln m/d ln V was 1 or more, another meta-GGA found no magnetic order in half, and typically differed by a factor of two in the rest."}, "caution": "The crystal's structure or ground state is in some doubt; see the notes after the results.", "values": {"log_moment_slope_with_log_volume": 0.4, "hydrostatic_bulk_modulus_GPa": 130}, "structure": {"origin_choice": 2, "cell": {"a": 12.552}, "sites": [["Zr", "16c", 0, 0, 0], ["Zr", "48f", 0.4421, 0.125, 0.125], ["Zn", "32e", 0.212, 0.212, 0.212], ["C", "16d", 0.5, 0.5, 0.5]], "relaxed_in": "r²SCAN", "starting_structure": "a calculated one from the Alexandria database"}, "ground_state": {"method": "r²SCAN", "program": "dft", "energy_above_hull_meV_per_atom": 50, "magnetic_order": "ferromagnetic", "kind_of_order_is_decided_in_this_method": false}, "notes_on_the_results": {"notes": ["With 2% less and more volume (steps of 0.02 in ln V), and the shape and atoms relaxed, in the same magnetic order, the pressure changes by +2.69 and −2.49 GPa, which is a bulk modulus of 130 GPa.", "The integral of the spin density's size, which is 0.12 μB per atom, changes by −0.76% when squeezed and by +0.82% when stretched, so d ln m/d ln V is 0.40. The net moment changes by +0.002 and −0.002 μB per formula unit.", "The remaining notes are on the crystal's structure and ground state.", "The magnetic order is undecided, since a rougher run with opposed spins, which are slight within the atomic spheres, ended near or below parallel spins and wasn't followed up. DFT often gives a metal weak moments that the real one lacks, so this one's may not be real."]}, "run_times": {"this_property": ["r²SCAN relaxation in a fixed cell, 3 runs (28 atoms, 6×6×6 k-mesh, spin-polarised, 3 steps): 37 to 93 s each on 16 vCPUs, summing to 3.6 min."]}}